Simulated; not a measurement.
{"formula": "SrCaSi2P4", "space_group": "I-4", "property": "band gap", "method": {"name": "HSE06, without phonons or spin–orbit coupling, but for the values that name the coupling", "program": "dft", "known_error": "In our tests on 150 semiconductors to which it gave 1 to 4 eV, HSE06 missed the measured gap by 0.3 eV on average, and was up to about 1 eV too narrow in ionic ones."}, "notes": ["HSE06's band edges were sought on its k-mesh, at points where the ground state's bands lie at or near their edges, and where its own levels pointed to a narrower gap. So a place that symmetry doesn't fix is usually taken from those bands, and is only rough.", "Coordinates of k are in the reciprocal axes of the conventional cell."], "structure": {"cell": {"a": 6.72, "c": 7.911}, "sites": [["Sr", "2a", 0, 0, 0], ["Ca", "2c", 0, 0.5, 0.25], ["Si", "2b", 0, 0, 0.5], ["Si", "2d", 0, 0.5, 0.75], ["P", "8g", 0.1649, 0.2437, 0.6318]], "relaxed_in": "r²SCAN", "starting_structure": "a calculated one from the Open Quantum Materials Database"}, "values": {"band_gap_eV": 2.03, "gap_type": "indirect", "valence_top_at": "Γ", "conduction_bottom_at": "near k = (0.67, 0, 0)", "least_direct_gap_eV": 2.15, "least_direct_gap_at": "Γ", "band_gap_with_spin_orbit_eV": 2.03}, "ground_state": {"method": "r²SCAN", "program": "dft", "energy_above_hull_meV_per_atom": 32, "band_gap_eV": 1.65, "magnetic_order": "none"}, "notes_on_the_results": {"notes": ["Spin–orbit coupling doesn't change the gap in r²SCAN on this structure, and so is taken not to change HSE06's."]}, "run_times": {"this_property": ["HSE06 single point with band energies (8 atoms, 4×4×4 k-mesh, bands at 2 k-points): 18 s on 16 vCPUs (AMD EPYC).", "r²SCAN+SOC single point with band energies (8 atoms, 4×4×4 k-mesh, with a search for the band edges over many further k-points): 14 s on 16 vCPUs (AMD EPYC).", "Together these used 8.5 vCPU-minutes.", "Of these, the runs added for a study of the band edges with spin–orbit coupling (methods run: r²SCAN+SOC) used 3.7 vCPU-minutes.", "A calculation may also rest on runs that weren't added for it."]}}